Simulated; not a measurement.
{"formula": "CaLa4Cu6S10", "space_group": "P-1", "property": "dielectric response", "method": {"name": "r²SCAN perturbation theory, at 0 K", "program": "dft", "known_error": "In our tests against measurements, in r²SCAN, electronic permittivities over 5, in transition metals' compounds, were typically 16% too high (12 crystals), and static ones under 20 in those compounds were 13% off (10, mostly measured at room temperature)."}, "notes": ["Our six compounds of Cu had electronic permittivities 15 to 38% too high.", "The indices and the reflectance, at normal incidence, hold well below the gap and above the vibrations, and the polarisability is by Clausius and Mossotti's relation. A single permittivity is a mean over directions, and the single index and the reflectance follow from the mean electronic permittivity. The principal indices are listed lowest first, and the birefringence is their spread.", "Tensors have x along a and y in the plane of a and b, and a Born tensor is that of the atom at its site's listed position, with a row for each direction of the field. An element's sites are numbered in the structure's order.", "The listed frequencies are harmonic, at Γ and transverse, with each degenerate set given once. Stability away from Γ wasn't calculated.", "The remaining notes are on the crystal's structure and ground state.", "r²SCAN puts Cu's and Ag's filled d levels too high, so such a compound's gap is typically 0.6 to 1.1 eV too narrow, and can close."], "caution": "Some of these results are doubtful; see the notes after them.", "values": {"static_permittivity": 17.7, "electronic_permittivity": 8.04, "ionic_permittivity": 9.68, "refractive_index": 2.84, "principal_refractive_indices": [2.767, 2.851, 2.886], "birefringence": 0.119, "reflectance_below_the_gap": 0.229, "electronic_polarisability_Å3_per_formula_unit": 69.9, "static_permittivity_tensor": [[16.7, 0, -0.5], [0, 18.7, 0.1], [-0.5, 0.1, 17.7]], "electronic_permittivity_tensor": [[7.79, 0, 0.24], [0, 8.21, -0.11], [0.24, -0.11, 8.11]], "born_charges_e": [{"site": "Ca", "mean": 2.49, "tensor": [[2.38, 0.1, -0.29], [-0.09, 2.74, 0.05], [-0.3, 0.35, 2.35]]}, {"site": "La1", "mean": 4.53, "tensor": [[4.42, -0.05, -0.06], [-0.13, 4.67, -0.08], [0.01, -0.54, 4.52]]}, {"site": "La2", "mean": 4.45, "tensor": [[4.35, 0.14, 0.16], [0.34, 4.86, 0.06], [0.26, 0.31, 4.14]]}, {"site": "Cu1", "mean": 0.64, "tensor": [[0.42, 0, -0.01], [0.05, 0.75, -0.24], [0.03, -0.18, 0.76]]}, {"site": "Cu2", "mean": 0.55, "tensor": [[0.65, 0.08, 0], [0.15, 0.53, 0.18], [-0.11, 0.09, 0.48]]}, {"site": "Cu3", "mean": 0.71, "tensor": [[0.47, -0.02, -0.02], [-0.14, 0.75, -0.02], [0.06, -0.03, 0.91]]}, {"site": "S1", "mean": -2.44, "tensor": [[-2.38, -0.63, 0.08], [-0.74, -2.74, 0.04], [0.01, -0.01, -2.2]]}, {"site": "S2", "mean": -2.36, "tensor": [[-2.38, 0.56, 0.17], [0.65, -2.44, 0.09], [0.16, 0.09, -2.24]]}, {"site": "S3", "mean": -2.4, "tensor": [[-2.11, -0.5, -0.27], [-0.4, -2.66, 0.09], [-0.23, 0.3, -2.42]]}, {"site": "S4", "mean": -2.3, "tensor": [[-2.21, 0.29, 0.22], [0.27, -2.25, 0.01], [0.08, 0.04, -2.42]]}, {"site": "S5", "mean": -2.64, "tensor": [[-2.41, 0.08, -0.11], [0, -2.83, -0.15], [-0.14, -0.25, -2.69]]}], "infrared_active_frequencies_cm-1": [71, 74, 77, 86, 92, 97, 100, 104, 112, 126, 130, 140, 160, 166, 175, 179, 194, 204, 212, 219, 226, 234, 248, 259, 269, 273, 281, 303, 308, 328], "permittivity_that_each_adds": [0.07, 0.04, 0.3, 0.15, 0.02, 0.14, 0.36, 0.43, 0.55, 0.41, 0.12, 0.18, 0.48, 1.08, 0.84, 0.55, 0.31, 1.05, 0.67, 0.51, 0.35, 0.37, 0.22, 0.18, 0.07, 0.09, 0.03, 0.01, 0.06, 0.05], "other_optical_frequencies_cm-1": [61, 68, 77, 83, 88, 89, 96, 98, 102, 108, 111, 114, 125, 137, 139, 177, 198, 217, 219, 225, 233, 238, 246, 260, 270, 276, 286, 295, 314, 331], "highest_polar_longitudinal_frequency_cm-1": 335}, "structure": {"cell": {"a": 6.647, "b": 7.354, "c": 8.931, "alpha": 95.66, "beta": 105.8, "gamma": 90.33}, "sites": [["Ca", "1a", 0, 0, 0], ["La", "2i", 0.2265, 0.4273, 0.3314], ["La", "2i", 0.4354, 0.0902, 0.7446], ["Cu", "2i", 0.0607, 0.8335, 0.4505], ["Cu", "2i", 0.161, 0.3958, 0.9274], ["Cu", "2i", 0.2725, 0.6993, 0.8476], ["S", "2i", 0.0318, 0.9046, 0.7042], ["S", "2i", 0.1774, 0.407, 0.6723], ["S", "2i", 0.1942, 0.6781, 0.0864], ["S", "2i", 0.3786, 0.207, 0.0778], ["S", "2i", 0.4131, 0.7711, 0.4989]], "relaxed_in": "r²SCAN", "starting_structure": "a guess, made by putting other elements into another crystal's structure, and relaxing or resizing it with learned potentials"}, "ground_state": {"method": "r²SCAN", "program": "dft", "energy_above_hull_meV_per_atom": 4, "magnetic_order": "none"}, "notes_on_the_results": {"notes": ["The k-mesh may be coarse for the vibrations. It wasn't refined further, since a small error in their forces would change the static permittivity by under 4%.", "Of the 9.68 that the ions add to the mean permittivity, 1.08 comes from the vibration at 166 cm⁻¹ (kinetic energy 60% S, 18% Ca and 11% Cu), 1.05 from that at 204 cm⁻¹ (79% S) and 0.84 from that at 175 cm⁻¹ (58% S, 23% Ca and 11% Cu). The lowest vibration that adds 0.1 or more is at 77 cm⁻¹ (67% Cu and 23% La), and adds 0.30. The polar vibrations' mean frequency, weighted by what each adds and taken over inverse squares, is 148 cm⁻¹.", "The lowest optical vibration's kinetic energy is 92% Cu, and the highest one's 95% S.", "The structure's symmetry forbids piezoelectricity."]}, "run_times": {"this_property": ["r²SCAN DFPT Γ-point phonons, permittivity and Born charges with their ground state (21 atoms, 40 k-points, further k-points of its own for the field's response): 88 s on 16 vCPUs (AMD EPYC)."]}}